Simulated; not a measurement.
{"formula": "PdAg2Au3", "space_group": "P2_1/m", "property": "electric field gradients and quadrupole couplings", "method": {"name": "r²SCAN", "program": "our DFT code", "known_error": "These runs use's own PAW data, which differ from the ground state's."}, "notes": ["The gradients are for atoms at rest. Vzz is the tensor's principal value of largest size. A coupling is the size of eQVzz/h, for the isotope's tabulated quadrupole moment Q (Stone, IAEA, INDC(NDS)-0833, 2021). A site's number counts its element's sites in the structure's order.", "Spin–orbit coupling is left out, which can move the gradients at and beside Au. In our tests it moved some heavy elements' by next to nothing, and Bi's in Bi₂Se₃ by over half."], "caution": "Some of these results are doubtful; see the notes after them.", "structure": {"cell": {"a": 5.792, "b": 4.05, "c": 8.663, "beta": 90.49}, "sites": [["Pd", "2e", 0.1235, 0.25, 0.2494], ["Ag", "2e", 0.1235, 0.25, 0.5825], ["Ag", "2e", 0.6271, 0.25, 0.9161], ["Au", "2e", 0.1219, 0.25, 0.9153], ["Au", "2e", 0.6247, 0.25, 0.2496], ["Au", "2e", 0.6293, 0.25, 0.586]], "relaxed_in": "r²SCAN", "starting_structure": "a calculated one from the Alexandria database"}, "values": {"sites": {"Pd": {"Vzz_1e21_V_per_m2": -1.33, "asymmetry": 0.47, "isotope": "105Pd", "quadrupole_coupling_size_MHz": 21.2, "highest_NQR_line_MHz": 6.11}, "Ag1": {"Vzz_1e21_V_per_m2": -1.68, "asymmetry": 0.11}, "Ag2": {"Vzz_1e21_V_per_m2": -0.72, "asymmetry": 0.39}, "Au1": {"Vzz_1e21_V_per_m2": 3.81, "asymmetry": 0.18, "Vzz_axis": "at 53° to its shortest bond (to Pd)", "isotope": "197Au", "quadrupole_coupling_size_MHz": 50.4, "highest_NQR_line_MHz": 25.3}, "Au2": {"Vzz_1e21_V_per_m2": -6.45, "asymmetry": 0.06, "Vzz_axis": "at 74° to its shortest bond (to Ag)", "isotope": "197Au", "quadrupole_coupling_size_MHz": 85.3, "highest_NQR_line_MHz": 42.7}, "Au3": {"Vzz_1e21_V_per_m2": 4.42, "asymmetry": 0.24, "Vzz_axis": "at 54° to its shortest bond (to Ag)", "isotope": "197Au", "quadrupole_coupling_size_MHz": 58.5, "highest_NQR_line_MHz": 29.5}}}, "ground_state": {"method": "r²SCAN", "program": "our DFT code", "energy_above_hull_meV_per_atom": 1, "magnetic_order": "none"}, "notes_on_the_results": {"notes": ["At Au2, a coarser mesh of k-points changes the gradient by 9%.", "At Au3, a coarser mesh of k-points changes the gradient by 6%.", "By Löwdin's projections in our DFT code, Au1's d orbitals hold 9.78 electrons, and dxy + dx²−y² − (dxz + dyz)/2 − dz² is −0.01, with z along the axis of Vzz; Au2's d orbitals hold 9.78 electrons, and dxy + dx²−y² − (dxz + dyz)/2 − dz² is +0.01, with z along the axis of Vzz; Au3's d orbitals hold 9.78 electrons, and dxy + dx²−y² − (dxz + dyz)/2 − dz² is 0.00, with z along the axis of Vzz. These counts move charge from anions to cations, so they compare only between sites with like neighbours, and to about 0.03 electron. A positive imbalance makes Vzz more positive, but uneven p orbitals, which aren't counted, often outweigh it.", "The gradient at Pd is what is left of large parts that cancel. In our repeats of gradients over 0.3 × 10²¹ V/m² that passed our other checks, our DFT code's and VASP's sizes differed by over a quarter at 3 of 36 sites of Pd.", "The gradient at Au1, Au2 and Au3 is less sure than the known error says. Those of linear gold(I) were 11 to 38% too small, and those of square-planar gold(III) up to 1.9 mm/s off, most of all where the measured one is near zero.", "At Pd, Ag1 and Ag2, a coarser mesh of k-points may change the gradient by up to a quarter, or by 0.04 × 10²¹ V/m² where it is small."]}, "run_times": {"this_property": ["Our DFT code, r²SCAN single point with electric field gradients (12 atoms, 880 k-points): 54 s on 16 vCPUs (Intel Xeon).", "Our DFT code, r²SCAN single point with electric field gradients on a coarser k-mesh as a check (12 atoms, 420 k-points): 31 s on 4 vCPUs (Intel Xeon).", "Our DFT code, r²SCAN single point (12 atoms, 420 k-points): 26 s on 16 vCPUs (AMD EPYC).", "Together these used 23 vCPU-minutes."]}}